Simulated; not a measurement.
{"material": "amorphous SiO₂/largely crystalline HfO₂ with an oxide layer of 50% Ga and 50% Tc", "family": "dipole layers between amorphous silica and largely crystalline hafnia", "design": {"dopant": "Ga", "codopant": "Tc", "share": 50}, "added_cations_1e14_per_cm2": {"Ga": 3.63, "Tc": 3.63}, "method": "Learned potentials made this structure. NEP89 quenched the two films, and PET-MAD relaxed them, and then, with every mass set to 25 u, melted the middle of the stack at 5000 K, held it at 3200 K for 4.5 ps, cooled it to 1400 K in 9 ps and then to 100 K, and relaxed it. r²SCAN at 500 eV (PAW, Γ point, dipole correction) then relaxed it for up to 12 steps, towards 0.12 eV/Å. Atoms tagged 0 stayed where the potentials put them, and those tagged 2 moved as one body. The undoped stacks' and crystalline oxides' values were calculated beforehand in the DFT code, with the same PAW files. A threshold shift is the vacuum step of a blank, which is the same stack with a layer of HfO₂, less this stack's. In trials with Tc alone, no chain of bonds joined the silica to the hafnia in 8 of 11 cells. The shift of such a cell is that of two separate faces with the oxide between them, and not of a bonded gate stack.", "check_against_measurements": "This method missed its check: for six elements, differences between mean shifts were 0.32 V off, where 0.25 was allowed and predicting no change gives 0.44. That supports a large change's direction, and not its size. The other quantities are unchecked. No measured shift was compared for Ga. No measured shift was compared for Tc.", "limits": "There is no silicon channel, gate metal or fixed charge, and the layer was put at the interface by hand. The potentials have no explicit long-range electrostatics. PET-MAD's energies favour large dipoles more than r²SCAN's do, so it probably exaggerates differences between layers. The slab's free faces can set its gap. The melt's height is fixed by an assumed volume for each oxide, which the added thickness mostly repeats.", "note": "This is one small glass. Its step scatters from glass to glass by 0.6 to 1.2 V, depending on the layer, so only the mean of many is a prediction. A state's shares are as the DFT code divides it among the atoms, and another division would give other shares.", "zero_of_the_shifts": "The blank only adds HfO₂ to HfO₂, which should shift nothing, yet its vacuum step lies 0.26 ± 0.05 V from that of the stack with no layer, for an unknown cause. So the zero of these shifts is unsure by about that much, and those from the blank were mostly more negative than the measured ones. This layer's mean shift is negative from the blank and positive from the stack with no layer, so the calculation doesn't show which way it moves a threshold.", "threshold_shift_of_all_cells_V": {"mean": -0.066, "standard_error": 0.079, "cells": 108, "mean_from_the_stack_with_no_layer": 0.228}, "r2SCAN": {"vacuum_step_hafnia_less_silica_eV": -1.529, "slab_gap_eV": 1.694, "highest_filled_state_shares": {"O": 0.95, "Si": 0.0, "Hf": 0.05, "Tc": 0.0, "Ga": 0.0}, "lowest_empty_state_shares": {"O": 0.47, "Si": 0.0, "Hf": 0.03, "Tc": 0.49, "Ga": 0.0}, "threshold_shift_V": -0.021, "largest_force_left_eV_per_angstrom": 0.11, "dopants": {"Ga": {"effective_coordination_number": 4.41, "oxygen_bond_angstrom": 1.889, "share_of_its_oxygens_on_Si": 0.15, "share_of_its_oxygens_on_Hf": 0.62}, "Tc": {"effective_coordination_number": 3.93, "oxygen_bond_angstrom": 1.717, "share_of_its_oxygens_on_Si": 0.0, "share_of_its_oxygens_on_Hf": 0.44}}, "Si_O_Si_bridges": 48, "oxygens_on_one_Si": 1, "O_O_bonds": 0}, "structure_from_the_learned_potentials": {"cell_angstrom": [10.5, 10.5, 31.0], "elements": "O O Si O O O O O O O Si O O O Si Si O O Si Si O O Si Si O O Si O Si Si O Si Si Si Si Si O Si Si O Si O Si O O O O O Si O O O O O O Si O O O O O O O Si O O Si O O O O O Hf O O Hf O O O O O Hf Hf Hf O Hf O O O O Hf O O O Hf O O Hf Hf O O O O O O O Hf O O O Hf Hf Hf O O O O O O O O Hf O O O Hf Hf Hf O Hf O Hf O O Hf O O O O Hf Hf Hf O O Tc Ga O Ga O O O O Ga O O Tc O O O O O O Ga O O Tc O O O O O Tc", "tags": "0101110100101101000010010111110001110000000001010000111101111101111110002112122122111122222122111122112112122111211221212211211212222112112212211111111111111111111111111111", "positions_angstrom": [[8.918, 8.432, 8.615], [3.226, 7.803, 16.51], [9.775, 1.052, 7.381], [7.787, 10.243, 10.386], [9.716, 8.542, 10.966], [5.411, 0.736, 11.307], [4.837, 8.443, 8.213], [9.757, 6.577, 12.72], [6.283, 1.078, 8.828], [0.777, 1.049, 6.794], [6.765, 7.939, 12.172], [5.702, 6.305, 5.784], [1.093, 10.338, 10.908], [4.871, 6.555, 10.196], [7.134, 6.383, 6.656], [1.492, 10.038, 12.465], [3.78, 4.45, 5.529], [2.109, 9.531, 5.669], [1.842, 8.138, 6.51], [5.511, 2.351, 8.183], [5.465, 8.9, 12.22], [2.535, 3.349, 7.483], [4.111, 5.93, 6.18], [8.012, 3.864, 10.718], [6.579, 3.515, 7.96], [0.525, 8.879, 13.082], [0.595, 1.168, 10.126], [4.033, 4.959, 12.028], [9.668, 8.132, 12.523], [8.409, 8.782, 10.076], [4.159, 5.885, 7.804], [8.142, 3.76, 7.682], [2.794, 3.078, 9.052], [0.99, 2.274, 12.691], [2.541, 4.388, 11.691], [10.162, 5.012, 12.939], [8.94, 2.442, 7.081], [2.239, 0.499, 6.367], [9.228, 8.556, 7.024], [8.087, 7.658, 6.254], [5.133, 6.892, 8.647], [8.111, 5.044, 6.657], [3.501, 2.99, 6.218], [4.367, 2.756, 9.252], [4.866, 2.257, 6.708], [0.113, 2.158, 11.316], [2.849, 6.98, 5.861], [6.549, 4.596, 10.851], [3.508, 9.333, 8.542], [3.264, 0.193, 7.648], [6.653, 6.576, 8.199], [2.259, 8.384, 8.079], [7.258, 7.778, 10.617], [1.232, 5.133, 12.315], [2.457, 2.879, 12.332], [4.428, 9.938, 11.541], [0.204, 7.961, 6.567], [2.401, 4.286, 10.062], [7.584, 2.287, 10.858], [6.163, 6.481, 12.556], [3.123, 9.912, 12.532], [1.153, 0.838, 13.388], [8.663, 4.085, 9.193], [6.758, 0.981, 10.396], [3.718, 9.643, 10.102], [9.039, 4.333, 11.895], [5.406, 5.597, 11.409], [1.894, 1.799, 9.429], [5.834, 9.795, 16.825], [9.102, 10.183, 6.772], [2.8, 1.732, 5.436], [9.939, 0.973, 9.001], [10.305, 7.93, 25.137], [6.814, 2.25, 19.72], [6.708, 0.792, 14.562], [6.804, 2.682, 25.14], [1.618, 5.079, 21.926], [1.557, 3.975, 25.512], [3.304, 1.207, 23.75], [6.476, 10.135, 19.862], [10.303, 9.181, 23.554], [3.304, 2.68, 25.138], [5.036, 1.147, 20.309], [10.299, 3.616, 21.489], [1.616, 7.795, 21.619], [7.915, 3.491, 18.024], [8.555, 1.536, 25.564], [3.304, 6.458, 23.752], [6.806, 6.457, 23.752], [8.553, 9.225, 25.512], [8.555, 5.344, 24.039], [2.862, 7.886, 19.38], [10.305, 6.459, 23.748], [1.553, 1.534, 25.562], [10.309, 9.014, 21.461], [1.524, 2.569, 21.248], [4.844, 5.91, 14.992], [8.462, 0.878, 20.062], [3.305, 7.931, 25.139], [5.054, 1.534, 25.563], [1.565, 10.297, 21.962], [4.923, 7.84, 21.479], [10.304, 1.208, 23.751], [2.642, 4.827, 19.62], [8.452, 5.065, 21.929], [5.055, 6.784, 25.564], [7.129, 8.927, 18.205], [6.804, 9.18, 23.555], [10.304, 3.932, 23.557], [5.073, 10.341, 21.953], [6.66, 8.778, 21.5], [8.606, 6.388, 20.344], [6.806, 7.93, 25.139], [7.437, 4.741, 19.565], [0.168, 3.254, 13.674], [5.05, 3.975, 25.512], [8.551, 3.977, 25.514], [9.118, 5.037, 17.165], [6.805, 1.208, 23.752], [5.098, 4.964, 21.768], [8.557, 6.784, 25.564], [5.054, 0.094, 24.039], [10.226, 7.603, 19.95], [1.202, 9.356, 17.544], [3.304, 3.931, 23.554], [1.378, 6.297, 20.246], [6.816, 3.717, 21.376], [1.553, 0.095, 24.036], [7.107, 7.652, 19.757], [5.054, 5.345, 24.039], [5.054, 9.225, 25.512], [8.553, 0.096, 24.039], [6.804, 3.93, 23.556], [5.627, 6.982, 17.444], [3.324, 8.978, 21.461], [1.552, 9.225, 25.51], [8.447, 10.262, 21.788], [1.273, 3.526, 16.87], [3.305, 9.179, 23.555], [10.305, 2.681, 25.14], [3.437, 3.851, 21.332], [1.554, 5.345, 24.039], [1.553, 6.784, 25.564], [6.562, 4.476, 16.666], [9.012, 6.543, 16.113], [1.62, 0.926, 20.324], [9.36, 2.491, 16.473], [10.455, 3.671, 15.53], [10.286, 7.494, 15.568], [8.088, 8.498, 12.991], [1.701, 1.749, 18.593], [10.409, 0.113, 20.137], [0.182, 2.184, 17.734], [7.678, 6.642, 15.105], [3.94, 2.721, 19.536], [5.884, 0.886, 16.014], [3.875, 4.624, 17.245], [10.26, 5.047, 20.07], [8.456, 7.566, 17.474], [8.624, 2.506, 21.55], [8.52, 7.75, 21.842], [1.136, 6.529, 17.892], [2.667, 3.46, 18.289], [5.1, 2.484, 21.756], [9.425, 2.533, 19.08], [2.108, 7.959, 17.758], [3.308, 0.033, 20.068], [4.322, 1.44, 15.743], [9.833, 5.141, 14.655], [6.681, 1.989, 17.106], [8.446, 10.313, 18.308], [5.195, 5.559, 16.581]]}, "structure_after_r2SCAN": {"cell_angstrom": [10.5, 10.5, 31.0], "elements": "O O Si O O O O O O O Si O O O Si Si O O Si Si O O Si Si O O Si O Si Si O Si Si Si Si Si O Si Si O Si O Si O O O O O Si O O O O O O Si O O O O O O O Si O O Si O O O O O Hf O O Hf O O O O O Hf Hf Hf O Hf O O O O Hf O O O Hf O O Hf Hf O O O O O O O Hf O O O Hf Hf Hf O O O O O O O O Hf O O O Hf Hf Hf O Hf O Hf O O Hf O O O O Hf Hf Hf O O Tc Ga O Ga O O O O Ga O O Tc O O O O O O Ga O O Tc O O O O O Tc", "tags": "0101110100101101000010010111110001110000000001010000111101111101111110002112122122111122222122111122112112122111211221212211211212222112112212211111111111111111111111111111", "positions_angstrom": [[8.918, 8.432, 8.615], [2.721, 7.71, 16.19], [9.775, 1.052, 7.381], [7.754, 10.246, 10.384], [9.706, 8.628, 10.967], [5.379, 0.736, 11.293], [4.837, 8.443, 8.213], [9.763, 6.598, 12.598], [6.283, 1.078, 8.828], [0.777, 1.049, 6.794], [6.759, 7.93, 12.15], [5.702, 6.305, 5.784], [1.105, 10.352, 10.912], [4.848, 6.576, 10.194], [7.134, 6.383, 6.656], [1.488, 10.046, 12.467], [3.78, 4.45, 5.529], [2.109, 9.531, 5.669], [1.842, 8.138, 6.51], [5.511, 2.351, 8.183], [5.46, 8.895, 12.203], [2.535, 3.349, 7.483], [4.111, 5.93, 6.18], [7.963, 3.861, 10.681], [6.579, 3.515, 7.96], [0.521, 8.885, 13.084], [0.601, 1.171, 10.114], [4.008, 4.948, 12.002], [9.661, 8.161, 12.502], [8.399, 8.802, 10.065], [4.159, 5.885, 7.804], [8.142, 3.76, 7.682], [2.794, 3.078, 9.052], [0.959, 2.28, 12.674], [2.514, 4.384, 11.675], [10.105, 5.031, 12.845], [8.94, 2.442, 7.081], [2.239, 0.499, 6.367], [9.228, 8.556, 7.024], [8.087, 7.658, 6.254], [5.133, 6.892, 8.647], [8.111, 5.044, 6.657], [3.501, 2.99, 6.218], [4.367, 2.756, 9.252], [4.866, 2.257, 6.708], [0.1, 2.164, 11.295], [2.849, 6.98, 5.861], [6.503, 4.591, 10.808], [3.508, 9.333, 8.542], [3.264, 0.193, 7.648], [6.653, 6.576, 8.199], [2.259, 8.384, 8.079], [7.274, 7.77, 10.608], [1.195, 5.12, 12.284], [2.429, 2.885, 12.338], [4.413, 9.932, 11.535], [0.204, 7.961, 6.567], [2.381, 4.283, 10.051], [7.546, 2.29, 10.862], [6.138, 6.476, 12.522], [3.121, 9.921, 12.549], [1.124, 0.849, 13.38], [8.663, 4.085, 9.193], [6.729, 0.98, 10.395], [3.697, 9.624, 10.108], [8.985, 4.338, 11.843], [5.374, 5.595, 11.383], [1.907, 1.794, 9.431], [5.317, 9.802, 16.561], [9.102, 10.183, 6.772], [2.8, 1.732, 5.436], [9.939, 0.973, 9.001], [9.818, 7.76, 24.84], [6.346, 2.141, 19.398], [6.088, 0.75, 14.246], [6.318, 2.512, 24.843], [1.13, 4.932, 21.629], [1.071, 3.805, 25.214], [2.818, 1.037, 23.453], [5.997, 10.018, 19.571], [9.816, 9.011, 23.257], [2.818, 2.51, 24.841], [4.561, 1.012, 20.018], [9.799, 3.473, 21.183], [1.148, 7.652, 21.324], [7.456, 3.394, 17.763], [8.068, 1.366, 25.267], [2.818, 6.288, 23.455], [6.319, 6.287, 23.454], [8.066, 9.055, 25.215], [8.068, 5.174, 23.742], [2.379, 7.793, 19.056], [9.819, 6.289, 23.451], [1.067, 1.364, 25.265], [9.826, 8.868, 21.17], [1.029, 2.43, 20.955], [4.418, 5.866, 14.746], [7.986, 0.762, 19.796], [2.818, 7.761, 24.842], [4.568, 1.364, 25.266], [1.081, 10.15, 21.655], [4.45, 7.691, 21.148], [9.817, 1.038, 23.454], [2.185, 4.713, 19.348], [7.968, 4.914, 21.631], [4.568, 6.614, 25.267], [6.645, 8.878, 17.904], [6.317, 9.01, 23.258], [9.817, 3.762, 23.26], [4.599, 10.185, 21.652], [6.177, 8.638, 21.202], [8.135, 6.27, 20.058], [6.319, 7.76, 24.842], [6.96, 4.635, 19.283], [0.102, 3.26, 13.624], [4.564, 3.805, 25.215], [8.064, 3.807, 25.217], [8.688, 5.007, 16.941], [6.318, 1.038, 23.455], [4.613, 4.816, 21.478], [8.07, 6.614, 25.267], [4.568, -0.076, 23.742], [9.751, 7.481, 19.659], [0.715, 9.256, 17.245], [2.818, 3.761, 23.257], [0.901, 6.161, 19.955], [6.332, 3.584, 21.086], [1.067, -0.075, 23.739], [6.685, 7.578, 19.44], [4.568, 5.175, 23.742], [4.567, 9.055, 25.215], [8.066, -0.074, 23.742], [6.318, 3.76, 23.259], [5.178, 6.992, 17.171], [2.852, 8.83, 21.164], [1.066, 9.055, 25.213], [7.956, 10.108, 21.488], [0.847, 3.471, 16.74], [2.818, 9.009, 23.258], [9.818, 2.511, 24.843], [2.956, 3.715, 21.055], [1.067, 5.175, 23.742], [1.067, 6.614, 25.267], [6.138, 4.479, 16.423], [8.652, 6.515, 15.888], [1.14, 0.779, 20.046], [8.927, 2.474, 16.272], [10.089, 3.628, 15.382], [9.904, 7.496, 15.32], [8.076, 8.484, 12.988], [1.249, 1.589, 18.331], [9.911, -0.016, 19.853], [-0.271, 2.096, 17.546], [7.349, 6.544, 14.854], [3.492, 2.611, 19.246], [5.328, 0.871, 15.726], [3.446, 4.62, 17.01], [9.784, 4.93, 19.789], [8.029, 7.568, 17.184], [8.115, 2.356, 21.287], [8.043, 7.596, 21.566], [0.642, 6.419, 17.597], [2.23, 3.339, 18.041], [4.621, 2.331, 21.466], [8.973, 2.463, 18.879], [1.609, 7.852, 17.446], [2.839, -0.089, 19.784], [3.757, 1.419, 15.518], [9.598, 5.133, 14.509], [6.172, 1.982, 16.766], [7.928, 10.296, 17.982], [4.759, 5.541, 16.338]]}, "run_times": ["melt and quench of 2 cells with the learned potential PET-MAD, 64 runs (172 atoms): 3,094 to 6,171 s each on 4 vCPUs (AMD EPYC, Intel Xeon).", "r²SCAN relaxation, 128 runs (172 atoms): 133 to 1,219 s each on 16 vCPUs (AMD EPYC, Intel Xeon).", "HSE06 single point, 4 runs (172 atoms): 680 to 1,584 s each on 16 vCPUs (AMD EPYC, Intel Xeon)."]}